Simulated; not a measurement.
{"series": "Responses to fields and strains: AlN with n Mg on cation sites and n Hf on cation sites, in a cell of 48 formula units, as a film at -3% strain", "what_changes": "the number n", "about": "These values are gathered from the members' own records, and the series may have further members that aren't given here. A pair of members is compared in the methods that have both. The methods disagree on it if two put it in opposite orders, each by more than any stated margin, and it's otherwise too close to tell if one is within that margin. Signs are counted likewise. A percentage is null where the mean size is within the margin. Agreement between methods doesn't show that they're right.", "quantities": [{"quantity": "the wurtzite phase's static permittivity along c", "methods_and_checks": ["DFT, for one domain at 0 K, from structures that the learned potential PET-MAD proposed. Each functional has its own relaxations. Against measurements, the static permittivity of stress-free cells in r²SCAN+rVV10 had errors of −35 to +15% (9 values) in AlN and its alloys."], "members": [{"member": "n = 0 (Al48N48)", "r²SCAN+rVV10": 8.66, "r²SCAN": 8.69, "PBEsol": 9.24, "LDA": 9.0}, {"member": "n = 4 (Al40Mg4Hf4N48)", "r²SCAN+rVV10": 9.95, "r²SCAN": 9.99, "PBEsol": 10.65, "LDA": 10.4}, {"member": "n = 8 (Al32Mg8Hf8N48)", "r²SCAN+rVV10": 10.64, "r²SCAN": 10.6, "PBEsol": 11.31, "LDA": 11.18}], "agreement": {"margin": 0.05, "all methods": {"on_each_member's_sign": {"agree": 3, "disagree": 0}, "on_each_pair's_order": {"agree": 3, "disagree": 0}}, "r²SCAN against r²SCAN+rVV10": {"on_each_member's_sign": {"agree": 3, "disagree": 0}, "on_each_pair's_order": {"agree": 3, "disagree": 0}, "mean_difference": 0.01, "mean_absolute_difference_as_percent_of_the_mean_size": 0.4, "mean_absolute_difference_in_changes_between_members_as_percent_of_their_mean_size": 4.0}, "PBEsol against r²SCAN+rVV10": {"on_each_member's_sign": {"agree": 3, "disagree": 0}, "on_each_pair's_order": {"agree": 3, "disagree": 0}, "mean_difference": 0.65, "mean_absolute_difference_as_percent_of_the_mean_size": 6.7, "mean_absolute_difference_in_changes_between_members_as_percent_of_their_mean_size": 6.1}, "LDA against r²SCAN+rVV10": {"on_each_member's_sign": {"agree": 3, "disagree": 0}, "on_each_pair's_order": {"agree": 3, "disagree": 0}, "mean_difference": 0.443, "mean_absolute_difference_as_percent_of_the_mean_size": 4.5, "mean_absolute_difference_in_changes_between_members_as_percent_of_their_mean_size": 10.1}}}, {"quantity": "the wurtzite phase's e33, in C/m²", "methods_and_checks": ["DFT, for one domain at 0 K, from structures that the learned potential PET-MAD proposed. Each functional has its own relaxations. Against measurements, the constants e of stress-free cells in r²SCAN+rVV10 had errors of −13 to +24% (14 values) in AlN and its alloys."], "members": [{"member": "n = 0 (Al48N48)", "r²SCAN+rVV10": 1.03, "r²SCAN": 0.98, "PBEsol": 1.08, "LDA": 1.14}, {"member": "n = 4 (Al40Mg4Hf4N48)", "r²SCAN+rVV10": 1.29, "r²SCAN": 1.24, "PBEsol": 1.35, "LDA": 1.42}, {"member": "n = 8 (Al32Mg8Hf8N48)", "r²SCAN+rVV10": 1.51, "r²SCAN": 1.42, "PBEsol": 1.53, "LDA": 1.66}], "agreement": {"margin": 0.015, "all methods": {"on_each_member's_sign": {"agree": 3, "disagree": 0}, "on_each_pair's_order": {"agree": 3, "disagree": 0}}, "r²SCAN against r²SCAN+rVV10": {"on_each_member's_sign": {"agree": 3, "disagree": 0}, "on_each_pair's_order": {"agree": 3, "disagree": 0}, "mean_difference": -0.0633, "mean_absolute_difference_as_percent_of_the_mean_size": 5.0, "mean_absolute_difference_in_changes_between_members_as_percent_of_their_mean_size": 8.3}, "PBEsol against r²SCAN+rVV10": {"on_each_member's_sign": {"agree": 3, "disagree": 0}, "on_each_pair's_order": {"agree": 3, "disagree": 0}, "mean_difference": 0.0433, "mean_absolute_difference_as_percent_of_the_mean_size": 3.4, "mean_absolute_difference_in_changes_between_members_as_percent_of_their_mean_size": 8.3}, "LDA against r²SCAN+rVV10": {"on_each_member's_sign": {"agree": 3, "disagree": 0}, "on_each_pair's_order": {"agree": 3, "disagree": 0}, "mean_difference": 0.13, "mean_absolute_difference_as_percent_of_the_mean_size": 10.2, "mean_absolute_difference_in_changes_between_members_as_percent_of_their_mean_size": 8.3}}}, {"quantity": "the wurtzite phase's d33 with its plane clamped, in pm/V", "methods_and_checks": ["DFT, for one domain at 0 K, from structures that the learned potential PET-MAD proposed. Each functional has its own relaxations. Against measurements, the constants d of stress-free cells in r²SCAN+rVV10 had errors of −22 to +28% (9 values) in AlN and its alloys."], "members": [{"member": "n = 0 (Al48N48)", "r²SCAN+rVV10": 2.17, "r²SCAN": 2.08, "PBEsol": 2.45, "LDA": 2.47}, {"member": "n = 4 (Al40Mg4Hf4N48)", "r²SCAN+rVV10": 3.34, "r²SCAN": 3.23, "PBEsol": 3.77, "LDA": 3.78}, {"member": "n = 8 (Al32Mg8Hf8N48)", "r²SCAN+rVV10": 4.86, "r²SCAN": 4.57, "PBEsol": 5.31, "LDA": 5.57}], "agreement": {"margin": 0.05, "all methods": {"on_each_member's_sign": {"agree": 3, "disagree": 0}, "on_each_pair's_order": {"agree": 3, "disagree": 0}}, "r²SCAN against r²SCAN+rVV10": {"on_each_member's_sign": {"agree": 3, "disagree": 0}, "on_each_pair's_order": {"agree": 3, "disagree": 0}, "mean_difference": -0.163, "mean_absolute_difference_as_percent_of_the_mean_size": 4.7, "mean_absolute_difference_in_changes_between_members_as_percent_of_their_mean_size": 7.4}, "PBEsol against r²SCAN+rVV10": {"on_each_member's_sign": {"agree": 3, "disagree": 0}, "on_each_pair's_order": {"agree": 3, "disagree": 0}, "mean_difference": 0.387, "mean_absolute_difference_as_percent_of_the_mean_size": 11.2, "mean_absolute_difference_in_changes_between_members_as_percent_of_their_mean_size": 6.3}, "LDA against r²SCAN+rVV10": {"on_each_member's_sign": {"agree": 3, "disagree": 0}, "on_each_pair's_order": {"agree": 3, "disagree": 0}, "mean_difference": 0.483, "mean_absolute_difference_as_percent_of_the_mean_size": 14.0, "mean_absolute_difference_in_changes_between_members_as_percent_of_their_mean_size": 15.2}}}, {"quantity": "the wurtzite phase's thickness coupling kt², in %", "methods_and_checks": ["DFT, for one domain at 0 K, from structures that the learned potential PET-MAD proposed. Each functional has its own relaxations. Against measurements, the coupling of stress-free cells in r²SCAN+rVV10 had errors of −4 to +94% (7 values) in AlN and its alloys."], "members": [{"member": "n = 0 (Al48N48)", "r²SCAN+rVV10": 2.8, "r²SCAN": 2.6, "PBEsol": 3.1, "LDA": 3.4}, {"member": "n = 4 (Al40Mg4Hf4N48)", "r²SCAN+rVV10": 4.7, "r²SCAN": 4.3, "PBEsol": 5.1, "LDA": 5.5}, {"member": "n = 8 (Al32Mg8Hf8N48)", "r²SCAN+rVV10": 7.2, "r²SCAN": 6.5, "PBEsol": 7.5, "LDA": 8.5}], "agreement": {"margin": 0.15, "all methods": {"on_each_member's_sign": {"agree": 3, "disagree": 0}, "on_each_pair's_order": {"agree": 3, "disagree": 0}}, "r²SCAN against r²SCAN+rVV10": {"on_each_member's_sign": {"agree": 3, "disagree": 0}, "on_each_pair's_order": {"agree": 3, "disagree": 0}, "mean_difference": -0.433, "mean_absolute_difference_as_percent_of_the_mean_size": 8.8, "mean_absolute_difference_in_changes_between_members_as_percent_of_their_mean_size": 11.4}, "PBEsol against r²SCAN+rVV10": {"on_each_member's_sign": {"agree": 3, "disagree": 0}, "on_each_pair's_order": {"agree": 3, "disagree": 0}, "mean_difference": 0.333, "mean_absolute_difference_as_percent_of_the_mean_size": 6.8, "mean_absolute_difference_in_changes_between_members_as_percent_of_their_mean_size": 2.3}, "LDA against r²SCAN+rVV10": {"on_each_member's_sign": {"agree": 3, "disagree": 0}, "on_each_pair's_order": {"agree": 3, "disagree": 0}, "mean_difference": 0.9, "mean_absolute_difference_as_percent_of_the_mean_size": 18.4, "mean_absolute_difference_in_changes_between_members_as_percent_of_their_mean_size": 15.9}}}, {"quantity": "the wurtzite phase's C33, in GPa", "methods_and_checks": ["DFT, for one domain at 0 K, from structures that the learned potential PET-MAD proposed. Each functional has its own relaxations. Against measurements, the stiffness of stress-free cells in r²SCAN+rVV10 had errors of −16 to +14% (19 values) in AlN and its alloys."], "members": [{"member": "n = 0 (Al48N48)", "r²SCAN+rVV10": 475.0, "r²SCAN": 473.0, "PBEsol": 441.0, "LDA": 463.0}, {"member": "n = 4 (Al40Mg4Hf4N48)", "r²SCAN+rVV10": 387.0, "r²SCAN": 385.0, "PBEsol": 359.0, "LDA": 376.0}, {"member": "n = 8 (Al32Mg8Hf8N48)", "r²SCAN+rVV10": 311.0, "r²SCAN": 312.0, "PBEsol": 288.0, "LDA": 299.0}], "agreement": {"margin": 1.5, "all methods": {"on_each_member's_sign": {"agree": 3, "disagree": 0}, "on_each_pair's_order": {"agree": 3, "disagree": 0}}, "r²SCAN against r²SCAN+rVV10": {"on_each_member's_sign": {"agree": 3, "disagree": 0}, "on_each_pair's_order": {"agree": 3, "disagree": 0}, "mean_difference": -1.0, "mean_absolute_difference_as_percent_of_the_mean_size": 0.4, "mean_absolute_difference_in_changes_between_members_as_percent_of_their_mean_size": 1.8}, "PBEsol against r²SCAN+rVV10": {"on_each_member's_sign": {"agree": 3, "disagree": 0}, "on_each_pair's_order": {"agree": 3, "disagree": 0}, "mean_difference": -28.3, "mean_absolute_difference_as_percent_of_the_mean_size": 7.2, "mean_absolute_difference_in_changes_between_members_as_percent_of_their_mean_size": 6.7}, "LDA against r²SCAN+rVV10": {"on_each_member's_sign": {"agree": 3, "disagree": 0}, "on_each_pair's_order": {"agree": 3, "disagree": 0}, "mean_difference": -11.7, "mean_absolute_difference_as_percent_of_the_mean_size": 3.0, "mean_absolute_difference_in_changes_between_members_as_percent_of_their_mean_size": 0.6}}}]}